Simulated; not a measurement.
{"formula": "Cu2HfGa", "space_group": "Fm-3m", "property": "plasma frequency and Fermi velocity", "method": {"name": "r²SCAN", "program": "The DFT code and BoltzTraP2 26.3.1", "known_error": "In our tests on 28 metals, its plasma frequencies missed the measured ones by 13% in the median and were mostly too high, most of all in the magnets Fe and FeSn, at 1.7 and 2.6 times the measured."}, "notes": ["BoltzTraP2 interpolated the bands from 120 irreducible k-points. The sums over the Fermi surface are at 300 K, without spin–orbit coupling. The plasma frequency is Drude's, unscreened. All electrons are taken to have one mean free path λ, which isn't calculated. Correlations that make electrons heavier are left out."], "values": {"plasma_frequency_eV": 5.97, "rms_fermi_velocity_1e5_m_per_s": 8.61, "resistivity_times_mean_free_path_1e-16_ohm_m2": 11.9}, "structure": {"cell": {"a": 6.141}, "sites": [["Cu", "8c", 0.25, 0.25, 0.25], ["Hf", "4a", 0, 0, 0], ["Ga", "4b", 0.5, 0.5, 0.5]], "relaxed_in": "r²SCAN", "starting_structure": "a calculated one from the Alexandria database"}, "ground_state": {"method": "r²SCAN", "program": "dft", "energy_above_hull_meV_per_atom": 72, "magnetic_order": "none"}, "notes_on_the_results": {"notes": ["On their own k-mesh, these sums have 0.27 states per eV and atom at the Fermi level.", "The remaining notes are on the crystal's structure and ground state.", "Another structure of this formula, one from Alexandria in space group P6_3/mmc, lies 46 meV per atom below the crystal."]}, "run_times": {"this_property": ["r²SCAN single point with band energies, 3 runs (4 atoms, 9×9×9 k-mesh): from 6 s (bands at 56 k-points) to 14 s (bands at 320 k-points) on 4 vCPUs (Intel Xeon), summing to 27 s.", "BoltzTraP2, band interpolation and Boltzmann transport, 2 runs (4 atoms, 1 band): 8 s (56 irreducible k-points) and 9 s (120 irreducible k-points) on 4 vCPUs (AMD EPYC).", "Together these used 2.9 vCPU-minutes."]}}